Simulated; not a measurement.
{"step": "RhI3* → RhI2* + I*", "face": "Rh(111)", "about": "Part of a network of reactions for the thermal atomic layer deposition of Rh on itself. The slab was cut from the crystal at rev-vdW-DF2's lattice (a = 3.811 Å), and is 6.6 Å thick, with its lowest 50% of atoms held. In rev-vdW-DF2's tests of this slab with Cl, CO and an adatom, a finer k-mesh than the energies' moved an energy of adsorption by up to 0.01 eV (0.6%), a wider cell (where the site was the same) by 0.04 eV (2.1%), and more held layers by 0.06 eV (3.0%), where the percentages are of those energies' mean size. The clean slab has no moment in rev-vdW-DF2, but r²SCAN+rVV10 has a magnetic state that is 3 meV an atom lower, which isn't used.", "method": "Plane-wave PAW DFT in our DFT code. rev-vdW-DF2 made the structures and vibrations, from starts that learned potentials proposed, and r²SCAN+rVV10, optB88-vdW and RPBE are single points on those structures. optB88-vdW is close kin to rev-vdW-DF2, so their agreement shows little, and RPBE has no dispersion, so it binds large fragments too weakly. A star marks what is adsorbed. Each fragment is alone in its cell on a clean face, where a film that grows is crowded and rough. Energies are electronic, with no zero-point energy unless they say so. The slab is Rh64, with its lowest 32 atoms held, in a cell of 1.01 nm² by 22.5 Å, with a dipole correction. Its k-mesh is 2×2 shifted for structures and 3×3 shifted for energies, which are extrapolated from a Gaussian smearing of 0.2 eV. Each energy had a search for lower electronic states. rev-vdW-DF2's also tested for a magnet, and the other methods have spin only where it found one. Wavenumbers are with the slab held still, so by the reduced mass the stretch of a bond to one of its atoms is too low, by up to about half where that atom is much the lighter. Reactants and products are each at their lowest found, and apart, from runs that aren't among those timed here. Free molecules and solids were relaxed in rev-vdW-DF2 too, in cells and meshes of their own, and each method has one cutoff for them and the slab. Atoms count as bonded within 1.22 times the sum of their covalent radii plus 0.1 Å, and hollows of different stacking aren't told apart.", "search": "The learned potential PET-MAD began 18 scans and 40 guesses with the bonds half made, and refined the lowest, which it also tried at 24 other places. Another learned potential climbed from 32 copies of the lowest tops. DFT tried 3 of the lowest paths, and a lower one may exist. Moves between sites and conformers are taken to be faster than the step. One calculator jumped between all these structures, which is the likely cause of any warning on its trajectory's energy.", "known_errors": ["Against 15 barriers of small molecules on Ru, Rh, Ir and NiAl, derived from measurements (three are those of functionals that match molecular beams, one of them RPBE), the mean absolute error was 0.41 eV (46% of the mean size) in rev-vdW-DF2, 0.50 (55%) in r²SCAN+rVV10, 0.35 (39%) in optB88-vdW and 0.16 (18%) in RPBE. On average rev-vdW-DF2 put the 7 from the gas 0.56 eV (77%) too low, the 5 splittings on the surface 0.29 eV (31%) too low and the 3 recombinations 0.28 eV (22%) too high. In rev-vdW-DF2, 29 differences between them of over 0.2 eV (0.87 on average) were 58% off, and 86% had the right sign. So rev-vdW-DF2 missed our pass mark (0.2 eV and 25%, with differences under 50% off and 85% right in sign). RPBE met it. Trends between faces are barely tested. No measured case had a halogen, a precursor or a large ligand, or was on Mo or a silicide.", "In all 26 whole reactions that were checked against tabulated enthalpies (of metal halides, carbonyls and RuO₄), all four methods put the way from the gaseous precursor to the film too far uphill, by a mean 1.6 to 1.9 eV a molecule (47% to 57% of the mean size). Their spread doesn't show this error, and how it's shared among the steps is unknown.", "A random 162 steps were searched again on PET-MAD alone, about three times as hard and from another seed. In rev-vdW-DF2 its top was over 0.1 eV lower (about 14% of a typical barrier) in 24, and that much higher in 11. Only 10 of the lower ones were converged saddles that lead to the products, and those were at most 0.5 eV lower.", "As a test of the program alone, VASP made r²SCAN+rVV10 single points on the same structures for 1099 steps of smaller fragments without spin. Its barriers differed from our DFT code's by a mean 0.004 eV (0.6% of their mean size), and by at most 0.03."], "outcome": "The top is a saddle that was converged on DFT's forces, with a negative curvature along its mode. DFT relaxations from its two sides gave the structures before and after it. Those could stop at 0.05 eV/Å, so either may be a shelf and no true minimum.", "top_above_the_reactants_eV": {"rev-vdW-DF2": 0.23, "r²SCAN+rVV10": 0.25, "optB88-vdW": 0.16, "RPBE": 0.19, "range": "0.09 eV, 43% of their mean size (0.09 eV without RPBE)"}, "top_above_the_free_molecule_eV": {"rev-vdW-DF2": -6.4, "r²SCAN+rVV10": -7.11, "optB88-vdW": -6.2, "RPBE": -4.17, "range": "2.94 eV, 49% of their mean size (0.91 eV without RPBE)", "signs": "agree"}, "reaction_energy_eV": {"rev-vdW-DF2": -0.03, "r²SCAN+rVV10": -0.05, "optB88-vdW": -0.05, "RPBE": -0.1, "range": "0.07 eV, of values near zero (0.02 eV without RPBE)", "signs": "too near zero to tell"}, "rates": {"about": "By transition-state theory, at kT/h over the highest in free energy of the top and the two sides, with no tunnelling, diffusion or count of equivalent paths. Where two fragments meet, a constant is per site, and is to be multiplied by both coverages. The adsorbate's atoms vibrate harmonically on a rigid slab, with imaginary modes and those under 50 cm⁻¹ raised to that, which understates the entropy of what is loosely bound.", "°C": [200, 300, 400], "forward": {"rev-vdW-DF2_zero_point_change_to_the_top_eV": -0.01, "rev-vdW-DF2_prefactor_over_the_top_at_300_°C_per_s": "2.7e+12", "log10_rate_constant_per_s": {"rev-vdW-DF2": [10.0, 10.5, 10.8], "r²SCAN+rVV10": [9.8, 10.3, 10.6], "optB88-vdW": [10.7, 11.0, 11.3], "RPBE": [10.4, 10.8, 11.0], "range": [0.9, 0.7, 0.7], "range_without_RPBE": [0.9, 0.7, 0.7]}}, "backward": {"rev-vdW-DF2_zero_point_change_to_the_top_eV": -0.01, "rev-vdW-DF2_prefactor_over_the_top_at_300_°C_per_s": "2.9e+12", "log10_rate_constant_per_s": {"rev-vdW-DF2": [9.8, 10.3, 10.6], "r²SCAN+rVV10": [9.3, 9.9, 10.3], "optB88-vdW": [10.3, 10.7, 10.9], "RPBE": [9.4, 9.9, 10.3], "range": [1.0, 0.8, 0.6], "range_without_RPBE": [1.0, 0.8, 0.6]}}, "from_the_gas": {"about": "Of an ideal gas that is trapped at every collision, and then either leaves or takes this step, on 15 sites a nm².", "collisions_per_site_and_s_at_10_Pa": [3700.0, 3300.0, 3100.0], "log10_chance_per_collision": {"rev-vdW-DF2": [0.0, 0.0, 0.0], "r²SCAN+rVV10": [0.0, 0.0, 0.0], "optB88-vdW": [0.0, 0.0, 0.0], "RPBE": [0.0, 0.0, 0.0], "range": [0.0, 0.0, 0.0], "range_without_RPBE": [0.0, 0.0, 0.0]}}}, "in_rev-vdW-DF2": {"apart": {"RhI3*": "Rh to 3 Rh; I to 3 Rh (×3)", "RhI2*": "Rh to 3 Rh; I to 3 Rh (×2)", "I*": "I to 3 Rh"}, "along_the_path": {"before": {"eV_against_the_top_on_the_structures_mesh": -0.01, "parting_Rh1–I3_Å": 2.83, "bonded": "Rh to 3 Rh; I to 3 Rh (×2); I to 2 Rh"}, "top": {"eV_against_the_top_on_the_structures_mesh": 0.0, "parting_Rh1–I3_Å": 3.08, "bonded": "Rh to 3 Rh; I to 3 Rh (×2); I to 2 Rh"}, "after": {"eV_against_the_top_on_the_structures_mesh": -0.18, "parting_Rh1–I3_Å": 4.17, "bonded": "Rh to 3 Rh; I to 3 Rh (×3)"}}, "at_the_top": {"bonds_to_the_slab_Å": {"Rh1–Rh(s)": [2.5, 2.72, 2.72], "I2–Rh(s)": [2.67, 2.67, 2.95], "I3–Rh(s)": [2.62, 2.71], "I4–Rh(s)": [2.62, 2.84, 3.14]}, "own_bonds_Å": {"Rh1–I2": 2.7, "Rh1–I3": 3.08, "Rh1–I4": 2.66}, "bader_charge_e": -0.1, "bader_charges_e": {"Rh1": 0.0, "I2": -0.01, "I3": -0.07, "I4": -0.02}, "work_function_eV": {"clean": 5.43, "with_it": 4.64}, "d_band_centre_of_the_bonded_atoms_when_clean_eV": -1.77, "largest_move_of_a_slab_atom_Å": 0.09, "wavenumbers_cm-1": "33i 36 47 56 59 73 97 114 119 121 156 165", "structure_Å": "Rh1 0.00 0.00 2.11; I2 -2.67 -0.36 2.27; I3 0.91 2.94 2.32; I4 2.56 -0.66 2.35; Rh(s) 1.03 0.57 -0.09; Rh(s) -0.29 -1.79 0.08; Rh(s) -1.62 0.59 0.01; Rh(s) -3.00 -1.81 0.05; Rh(s) -4.37 0.58 0.05; Rh(s) -0.36 2.93 0.02; Rh(s) 2.41 2.91 0.06; Rh(s) 2.40 -1.83 0.02; Rh(s) 3.73 0.56 0.07"}}, "notes": ["No barrier was sought between the gas and its adsorbed state."], "run_times": ["a search for a fragment's poses with the learned potential PET-MAD (68 atoms): 316 s on 16 vCPUs (AMD EPYC).", "a search for a step's saddles with the learned potential PET-MAD (68 atoms): 293 s on 16 vCPUs (AMD EPYC).", "rev-vdW-DF2 search for a saddle and its ends in our DFT code, with the learned potential PET-MAD choosing the steps (68 atoms): 717 s on 16 vCPUs (AMD EPYC).", "rev-vdW-DF2 relaxation of a slab in our DFT code (64 atoms): 27 s on 16 vCPUs (AMD EPYC).", "rev-vdW-DF2 single point on a slab in our DFT code, with a search for lower electronic states, 3 runs (64 to 68 atoms): 21 to 383 s each on 16 vCPUs (AMD EPYC).", "r²SCAN+rVV10 single point on a slab in our DFT code, with a search for lower electronic states, 2 runs (64 to 68 atoms): 103 to 121 s each on 16 vCPUs (AMD EPYC).", "optB88-vdW single point on a slab in our DFT code, with a search for lower electronic states, 2 runs (64 to 68 atoms): 43 to 57 s each on 16 vCPUs (AMD EPYC).", "RPBE single point on a slab in our DFT code, with a search for lower electronic states, 2 runs (64 to 68 atoms): 26 to 34 s each on 16 vCPUs (AMD EPYC).", "searches for saddles and their ends with a learned potential, and not DFT (68 atoms): 11 s on one shared H100.", "rev-vdW-DF2 force constants of an adsorbate by finite differences in our DFT code (68 atoms): 343 s on 16 vCPUs (AMD EPYC)."]}